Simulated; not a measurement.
{"formula": "BaTbAgS3", "space_group": "C2/m", "property": "Bader charges", "method": {"name": "r²SCAN+rVV10, with Bader's analysis of the density", "program": "our DFT code", "known_error": "In our tests on ten compounds of lanthanides with 4f in the core, our DFT code's charge on the lanthanide was 0.03 to 0.08 e higher than VASP's, and no other element's differed by more."}, "notes": ["Sites are numbered by element in the order of the structure's list, and are given only where an element's atoms differ by 0.05 e or more.", "A Bader charge is not an oxidation state: in a salt it's usually smaller, and in an alloy it also counts how the atoms share the space.", "Our own script averages the atoms' charges, and gives any maximum of the density on a bond between two like atoms of a non-metal or metalloid to those atoms.", "The remaining notes are on the crystal's structure and ground state.", "A real form can lie above another if it is made at high pressure or temperature. DFT can also misrank two forms, as r²SCAN puts rutile above anatase, and hcp Co above bcc.", "Tb is calculated as trivalent, with its 4f electrons held in the core, so their moment and levels are left out. Its PAW file is pslibrary's, regenerated with an added f projector that was set by agreement with VASP.", "r²SCAN+rVV10 puts Cu's and Ag's filled d levels too high, so such a compound's gap is typically 0.6 to 1.1 eV too narrow, and can close."], "caution": "The crystal's structure or ground state is in some doubt; see the notes after the results.", "structure": {"cell": {"a": 17.476, "b": 4.049, "c": 8.521, "beta": 102.96}, "sites": [["Ag", "4i", 0.0196, 0, 0.7099], ["Ba", "4i", 0.3649, 0, 0.929], ["Tb", "4i", 0.3364, 0, 0.4178], ["S", "2a", 0, 0, 0], ["S", "2d", 0, 0.5, 0.5], ["S", "4i", 0.1736, 0, 0.368], ["S", "4i", 0.1768, 0, 0.8058]], "relaxed_in": "r²SCAN+rVV10", "starting_structure": "a calculated one from the Materials Project"}, "values": {"mean_charges_e": {"Ag": 0.37, "Ba": 1.47, "Tb": 1.96, "S": -1.27}, "charges_of_unlike_sites_e": {"S1": -1.18, "S2": -1.1, "S3": -1.35, "S4": -1.3}, "mean_basin_volumes_Å3": {"Ag": 21.1, "Ba": 25.6, "Tb": 16.1, "S": 28.0}}, "ground_state": {"method": "r²SCAN+rVV10", "program": "our DFT code", "energy_above_hull_meV_per_atom": 21, "magnetic_order_without_4f_moments": "none"}, "notes_on_the_results": {"notes": ["The remaining notes are on the crystal's structure and ground state.", "The crystal lies 21 meV per atom above another structure of this formula, one from OQMD in space group Cmcm."]}, "run_times": {"this_property": ["Our DFT code, r²SCAN+rVV10 single point with Bader charges (12 atoms, 162 k-points): 14 s on 16 vCPUs (AMD EPYC)."]}}